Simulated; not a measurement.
{"formula": "Pb2NbO2(SeO3)2Cl", "space_group": "P2_1", "property": "point defect", "of": {"defect": "Ti on Nb's site"}, "method": {"name": "r²SCAN supercell at one k-point, searched from several starting structures in PBEsol, corrected for its size, and set against HSE06's band edges", "program": "VASP 6.6.1, with our DFT code for the band edges and the permittivity, and pydefect 0.10.1 for the correction", "known_error": "Twenty-four acceptors' levels were 0.26 eV from measured ones on average, and mostly too deep; formation energies were 0.5 eV off for Schottky and Frenkel pairs, nearly all in halides, and a like calculation of neutral oxygen vacancies was 0.8 eV off."}, "notes": ["Charges from +3 to −1 were calculated, in a supercell of 56 atoms whose images lie 10.2 Å apart. There, at one mean-value k-point, away from Γ, VASP relaxed 15 defect structures with PBEsol, and then, with r²SCAN, the best at each charge that the defect held. A relaxation stops, often at its first step in the second functional, once it is predicted to gain under 4 meV more in the first or 8 meV in the second, and that gain is counted. One that runs out of steps may have up to 50 meV left. The size correction (after Kumagai and Oba) uses a static permittivity of 13 to 29 by axis.", "Only the nearest neighbours are listed, so longer bonds may be left out.", "The remaining notes are on the crystal's structure and ground state.", "The gap in r²SCAN is typically 20 to 30% too narrow, by our tests."], "caution": "Some of these results are doubtful; see the notes after them.", "structure": {"cell": {"a": 8.656, "b": 5.429, "c": 10.803, "beta": 112.31}, "sites": [["Pb", "2a", 0.1837, 0, 0.202], ["Pb", "2a", 0.3122, 0.4523, 0.5213], ["Nb", "2a", 0.342, 0.4465, 0.9302], ["Se", "2a", 0.1142, 0.9479, 0.7932], ["Se", "2a", 0.483, 0.4443, 0.2715], ["Cl", "2a", 0.1421, 0.9306, 0.4523], ["O", "2a", 0.0918, 0.3998, 0.2654], ["O", "2a", 0.1262, 0.2184, 0.8807], ["O", "2a", 0.1759, 0.7344, 0.923], ["O", "2a", 0.3185, 0.3815, 0.1267], ["O", "2a", 0.3289, 0.505, 0.7648], ["O", "2a", 0.421, 0.6967, 0.3339], ["O", "2a", 0.4383, 0.2198, 0.3672], ["O", "2a", 0.4695, 0.1415, 0.9637]], "relaxed_in": "r²SCAN", "starting_structure": "a measured one from the Crystallography Open Database"}, "values": {"stable_charges": null, "transition_levels": null}, "ground_state": {"method": "r²SCAN", "program": "our DFT code", "energy_above_hull_meV_per_atom": 0, "magnetic_order": "none"}, "notes_on_the_results": {"notes": ["The band edges are HSE06's, by our DFT code, 3.6 eV apart. Aligned by the mean electrostatic potential, HSE06's valence-band top lies 0.47 eV below r²SCAN's, and its conduction-band bottom 0.40 eV above r²SCAN's, whose gap is 2.73 eV with the supercell's settings. These values leave out spin–orbit coupling, which hardly changes the ground state's gap. Unless it is said below, a deep level stays put while those edges move, so its depth changes by that edge's shift.", "The defect's levels aren't settled, since at a charge of +3 the whole cell rearranged. Started from the same rearrangement, the perfect supercell gains nothing that matters in PBEsol, so the rearrangement is the defect's own, and reaches too far for this cell.", "The study goes on without counting those runs of the defect, so none of the numbers below is settled. That leaves no calculated state at a charge of +3, though one there may be stable. It may lie far lower, so any formation energy below may be far too high, and any charge beyond those that were calculated is a guess. As the Fermi level rises through the gap, the defect's charge goes from +2 to 0, then −1. (+2/0) lies 0.75 eV above the valence-band top and 2.84 eV below the conduction-band bottom. It takes more than one electron at once, but there the charge +1 lies 0.01 eV higher, so near that a negative U isn't shown. (0/−1) lies 0.85 eV above the valence-band top and 2.74 eV below the conduction-band bottom: its hole traps itself on and around one Se (one with 3 O neighbours). That comes from the closed shell's own orbital, counted from the band edge, which avoids the self-interaction that spreads such a carrier. This level moves with that edge, so HSE06's shift is no part of its depth. In our tests a carrier that spreads this far over its neighbours came out 0.2 to 0.3 eV too deep in a cell of the usual size. A missing state could only deepen the acceptor level.", "At a charge of −1, it has 5 O at 1.73 to 2.10 Å, where Nb had 5 O at 1.78 to 2.13 Å. At a charge of +2, with one unpaired electron and 88% of the atoms' spin on two O, it has 6 O at 1.85 to 2.14 Å, where Nb had 5 O at 1.78 to 2.13 Å, and lies 0.6 Å off the site, and one O atom has moved 1.2 Å off its site, and two O have formed a bond of 1.35 Å. At a charge of 0 the defect has the trapped hole. 26% of its orbital is on one Se, with 56% in all on three O nearby. The Se's 3 bonds to O, of 1.70 to 1.75 Å, shorten by between 0.03 and 0.06 Å. Farther out, one Pb at 3.37 Å moves most, by 0.31 Å.", "Formation energy, not settled: −0.02 eV with the Fermi level in mid-gap (−0.58 eV at the valence-band top and −1.81 eV at the conduction-band bottom), under the conditions of growth that favour the defect most, with chemical potentials, counted from the elements at 0 K, of −7.78 eV for Ti and −7.46 eV for Nb, in equilibrium with Cl₂ gas at 1000 K and 1 bar, solid TiO₂ from the Materials Project and solid PbSeO₃ from the Materials Project. Where the energy is below zero, the defect would form until it had moved the Fermi level.", "At a charge of 0 the defect can capture an electron from the conduction-band bottom, which frees 2.74 eV. Its luminescence isn't settled, since its levels aren't, so these numbers are only for information. The atoms then move, by 6.3 amu^½ Å in mass-weighted distance, and give 1.05 eV to phonons, so the emission peaks at 1.69 eV. Of that relaxation, 0.33 eV is the correction for the cell's size, mostly for the ions' polarisation beyond it. The motion and its forces are only those within the cell. By the forces that set off that motion, the phonons' mean energy is 56 meV, and so the Huang–Rhys factor is 19. That makes the band 0.57 eV wide at half its height in the cold, and 0.64 eV at 300 K. The two states' parabolas cross 0.68 eV up, which is the classical barrier to capture without light. Any error in HSE06's gap passes into these energies.", "At a charge of +3 at least one starting structure didn't settle, or rearranged the whole cell, and is left out. Where Ti has a partly filled d or f shell, its levels are less sure, since r²SCAN misplaces such a shell.", "These further numbers aren't settled. A state at a charge of +3 isn't counted, since the whole cell rearranged. If it is counted, then by r²SCAN's own states, at +3, +2, +1 and −1, without the trapped one, (+3/+2) lies 0.41 eV above the valence-band top."]}, "run_times": {"this_property": ["Our DFT code, r²SCAN single point (28 atoms, 24 k-points): 23 s on 4 vCPUs (AMD EPYC).", "Our DFT code, r²SCAN single point (28 atoms, 96 k-points): 22 s on 16 vCPUs (AMD EPYC).", "Our DFT code, HSE06 single point with band energies (28 atoms, 30 k-points, bands at 2 k-points): 3.6 min on 32 vCPUs (Intel Xeon).", "Our DFT code, r²SCAN single point with band energies (28 atoms, 50 k-points, bands at 4 k-points): 15 s on 16 vCPUs (AMD EPYC).", "Our DFT code, r²SCAN DFPT Γ-point phonons, permittivity and Born charges with their ground state (28 atoms, 36 k-points, further k-points of its own for the field's response): 2.9 min on 16 vCPUs (AMD EPYC).", "pydefect, finite-size charge corrections, 26 runs: 2 to 4 s each on 4 vCPUs (AMD EPYC), summing to 67 s.", "Its runs, timed or not, include those on the perfect crystal, and any on an element, but not those behind its hull of competing phases."]}}